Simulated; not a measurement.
{"formula": "Bi3InMo2O12", "space_group": "C2/c", "property": "point defect", "of": {"defect": "In on Mo's site"}, "method": {"name": "r²SCAN supercell at one k-point, searched from several starting structures in PBEsol, relaxed in VASP, given its energies by single points in our DFT code, corrected for its size, and set against HSE06's band edges", "program": "VASP 6.6.1 for the supercells' structures, with our DFT code for their energies, our DFT code for the band edges and the permittivity, and pydefect 0.10.1 for the correction", "known_error": "This sort of defect wasn't checked systematically, but donors' levels deeper than 0.1 eV were 0.4 eV from measured ones on average, and anion vacancies' 0.6 eV, and localised holes were up to 0.8 eV too deep; formation energies were 0.5 eV off for Schottky and Frenkel pairs, nearly all in halides, and a like calculation of neutral oxygen vacancies was 0.8 eV off. All those tests but the oxygen vacancies' had VASP's energies for the supercells, and not our DFT code's. The cells weren't relaxed again in our DFT code, which would usually change the energies only slightly."}, "notes": ["Charges from +3 to −3 were calculated, in a supercell of 72 atoms whose images lie 10.6 Å apart. There, at one mean-value k-point, away from Γ, VASP relaxed 23 defect structures with PBEsol, and then, with r²SCAN, the best at each charge that the defect held. A relaxation stops, often at its first step in the second functional, once it is predicted to gain under 4 meV more in the first or 8 meV in the second, and that gain is counted. One that runs out of steps may have up to 50 meV left. The size correction (after Kumagai and Oba) uses a static permittivity of 21 to 27 by axis.", "Only the nearest neighbours are listed, so longer bonds may be left out. In such a compound of Bi and Mo, HSE06's gap may be too wide as well as too narrow, and the levels' depths err with it. The edges' error also passes into the formation energies of charged states, and of those with a shallow or localised carrier.", "The remaining notes are on the crystal's structure and ground state.", "With spin–orbit coupling a gap in r²SCAN is usually too narrow, so it needn't be nearer the real one than the gap without."], "caution": "Some of these results are doubtful; see the notes after them.", "values": {"host_band_gap_eV": 3.96, "stable_charges": null, "transition_levels": [{"charges": "+2/0", "above_valence_band_eV": null, "below_conduction_band_eV": null}, {"charges": "0/-1", "above_valence_band_eV": null, "below_conduction_band_eV": null}, {"charges": "-1/-2", "above_valence_band_eV": null, "below_conduction_band_eV": null}, {"charges": "-2/-3", "above_valence_band_eV": 1.27, "below_conduction_band_eV": 2.68, "kind": "hole localised at the defect"}], "formation_energy_with_fermi_level_at_valence_band_top_eV": {"+2": null, "0": 4.09, "-1": null, "-2": 6.61, "-3": 7.88}, "formation_energy_with_fermi_level_in_mid_gap_eV": 1.95, "growth_for_these_energies": {"favours_the_defect": "most", "chemical_potentials_from_elements_at_0_K_eV": {"In": -2.98, "Mo": -5.88}, "in_equilibrium_with": ["O₂ gas at 1000 K and 1 bar", "solid In₂O₃ from the Materials Project", "solid Bi₁₀Mo₃O₂₄ from the Materials Project"]}, "opposite_growth": {"chemical_potentials_from_elements_at_0_K_eV": {"In": -1.39, "Mo": -1.64}, "in_equilibrium_with": ["solid Bi₂MoO₆ from the Materials Project", "solid MoO₂ from the Materials Project"], "adds_to_formation_energy_eV": 2.65}, "unpaired_electrons": {"+2": 1, "0": 1, "-1": 0, "-2": 1, "-3": 0}}, "structure": {"cell": {"a": 17.058, "b": 11.62, "c": 5.37, "beta": 104.87}, "sites": [["Bi", "4e", 0, 0.1601, 0.25], ["Bi", "8f", 0.1563, 0.3822, 0.4352], ["In", "4e", 0, 0.5937, 0.25], ["Mo", "8f", 0.1683, 0.1276, 0.9274], ["O", "8f", 0.0516, 0.2921, 0.5255], ["O", "8f", 0.0854, 0.477, 0.0869], ["O", "8f", 0.0957, 0.0428, 0.7197], ["O", "8f", 0.1159, 0.2146, 0.118], ["O", "8f", 0.2163, 0.2126, 0.7381], ["O", "8f", 0.2466, 0.045, 0.1326]], "relaxed_in": "r²SCAN", "starting_structure": "a guess, made by putting other elements into another crystal's structure, and relaxing or resizing it with learned potentials"}, "ground_state": {"method": "r²SCAN", "program": "our DFT code", "energy_above_hull_meV_per_atom": 0, "magnetic_order": "none"}, "notes_on_the_results": {"notes": ["Aligned by the mean electrostatic potential, HSE06's valence-band top lies 0.49 eV below r²SCAN's, and its conduction-band bottom 0.29 eV above r²SCAN's, whose gap is 3.18 eV with the supercell's settings. These values leave out spin–orbit coupling, which narrows the ground state's gap by 0.15 eV. Unless it is said below, a deep level stays put while those edges move, so its depth changes by that edge's shift.", "The formation energies and levels are from single points in our DFT code with r²SCAN, at the same k-point, on the structures that VASP relaxed: the perfect cell's and the defect's at charges of +3, +2, +1, 0, −1, −2 and −3, and also as the trapped hole distorts it. The elements' energies are our DFT code's too, as the chemical potentials are. The structures, the spins, the orbitals that decide which states count and the relaxation that follows a capture are VASP's. So are r²SCAN's own gap and band edges above, and the energy by which the perfect crystal traps a carrier, which therefore compares only roughly with the energies here.", "At the level (−2/−3) the hole is localised on a single O (one with 1 Bi, 1 In and 1 Mo neighbours). Its energy is taken from the orbital that it empties, in the distorted cell with that orbital filled, since r²SCAN would spread it out, and moves with the valence-band top from r²SCAN to HSE06. At a charge of +2 the hole has a wide orbital made of the band's own states, so that hole's energy is counted from the valence-band top, and moves with it from r²SCAN to HSE06. It isn't clear whether one of its orbitals shifts with a band edge from r²SCAN to HSE06, which leaves its donor level (between 3.12 and 3.61 eV below the conduction-band bottom) unsettled.", "At a charge of −3, it has 4 O at 2.06 to 2.12 Å, where Mo had 4 O at 1.74 to 1.83 Å. At a charge of 0, with one unpaired electron and 81% of the atoms' spin on two O, it has 6 O at 1.96 to 2.35 Å, where Mo had 4 O at 1.74 to 1.83 Å, and lies 0.6 Å off the site, and one O atom has moved 1.3 Å off its site, and two O have formed a bond of 1.39 Å. At a charge of +2, with one unpaired electron and 53% of the atoms' spin on two O and one Bi, it has 5 O at 1.98 to 2.30 Å, where Mo had 4 O at 1.74 to 1.83 Å (of which 1 O is now 2.65 Å away), and lies 0.7 Å off the site, and one O atom has moved 1.6 Å off its site, and two O have formed a bond of 1.37 Å. At a charge of −2 the defect has the localised hole. 77% of its orbital is on one O. The O's bond to In, of 2.06 Å, lengthens by 0.03 Å, its bond to Mo, of 2.35 Å, lengthens by 0.37 Å, and its bond to Bi, of 2.51 Å, lengthens by 0.29 Å. The O moves 0.24 Å relative to those neighbours.", "At a charge of −1 it or the atoms near it can rearrange, but the best such structure that was found misses being stable by 0.27 eV where it comes nearest: it has 6 O at 2.01 to 2.43 Å, where Mo had 4 O at 1.74 to 1.83 Å, and lies 0.4 Å off the site, and one O atom has moved 1.2 Å off its site, and two O have formed a bond of 1.53 Å.", "The following capture's numbers are only for information, and aren't settled, since the energy of one of its two charges isn't. At a charge of 0 the defect can capture an electron from the conduction-band bottom, which frees 2.42 eV. The atoms then move, by 8.5 amu^½ Å in mass-weighted distance, and give 1.04 eV to phonons, so the emission peaks at 1.38 eV. Of that relaxation, 0.30 eV is the correction for the cell's size, mostly for the ions' polarisation beyond it. The motion and its forces are only those within the cell. By the forces that set off that motion, the phonons' mean energy is 71 meV, and so the Huang–Rhys factor is 15. That makes the band 0.64 eV wide at half its height in the cold, and 0.68 eV at 300 K. The two states' parabolas cross 0.45 eV up, which is the classical barrier to capture without light. Any error in HSE06's gap passes into these energies. This capture is at the level (0/−1), 1.54 eV above the valence-band top and 2.42 eV below the conduction-band bottom. That isn't among the levels above, since the state at a charge of −1 misses being stable by 0.27 eV where it comes nearest. In that state, it has 6 O at 2.01 to 2.43 Å, where Mo had 4 O at 1.74 to 1.83 Å, and lies 0.4 Å off the site, and one O atom has moved 1.2 Å off its site, and two O have formed a bond of 1.53 Å.", "These further numbers aren't settled. A state at a charge of +3 isn't counted, since this method can't put a further, loosely held hole on the same footing as the trapped first one. If it is counted, then by r²SCAN's own states, at +3, +2, +1, 0, −1, −2 and −3, without the trapped one, (+3/+2) lies 0.05 eV above the valence-band top. A carrier in a wide orbital is counted from its band edge there, and moves with it from r²SCAN to HSE06. The energy of so spread a hole depends on the cell. At its one k-point, the perfect crystal's highest filled level lies 0.10 eV below the valence-band top.", "The closed shell at a charge of −1 came out unstable beside a stable open one, from whose structure it wasn't started. So a lower form or spin of it may have been missed, and its energy and levels aren't settled. By this method a hole also traps itself in the perfect crystal, by 0.35 eV, so no more than the rest of its depth binds it to the defect.", "These numbers aren't settled, and are only for information. The charges that came out stable are +2, 0, −2 and −3. With the Fermi level at the valence-band top, the formation energy came out at 3.14 eV at a charge of +2, 3.74 eV at +1 and 5.63 eV at −1. Counted from the valence-band top, the runs put the level (+2/0) at 0.48 eV and the level (0/−2) at 1.26 eV.", "O₂ is taken as no richer than at 1000 K and 1 bar, and all else is at 0 K. With the Fermi level less than 1.33 eV below the conduction-band bottom its energy is below zero, so it would form until it had pushed the Fermi level back. The supercell's shape and volume were held, and the strain around this In reaches its images, so the formation energies may be too high or too low.", "The remaining notes are on the crystal's structure and ground state.", "The ground state's band edges weren't searched for again with spin–orbit coupling, so its gap with that may be too wide.", "Without spin–orbit coupling, a wide gap in r²SCAN of an oxide of Bi is typically within about 10% of the measured edge of absorption."]}, "run_times": {"this_property": ["Our DFT code, r²SCAN single point (36 atoms, 24 k-points): 15 s on 4 vCPUs (AMD EPYC).", "Our DFT code, r²SCAN single point (36 atoms, 105 k-points): 13 s on 16 vCPUs (AMD EPYC).", "Our DFT code, HSE06 single point with band energies (36 atoms, 12 k-points, bands at 4 k-points): 4.5 min on 16 vCPUs (Intel Xeon).", "Our DFT code, r²SCAN single point with band energies (36 atoms, 45 k-points, bands at 4 k-points): 21 s on 16 vCPUs (Intel Xeon).", "Our DFT code, r²SCAN DFPT Γ-point phonons, permittivity and Born charges with their ground state (36 atoms, 24 k-points, further k-points of its own for the field's response): 4.0 min on 16 vCPUs (Intel Xeon).", "pydefect, finite-size charge corrections, 36 runs: 2 to 6 s each on 4 vCPUs, summing to 1.7 min.", "Our DFT code, r²SCAN single point, 9 runs (72 atoms, 1 k-point): from 32 s to 2.2 min (spin-polarised, charged cell) on 4 vCPUs (Intel Xeon), summing to 12 min.", "Our DFT code, r²SCAN single point with band energies (36 atoms, 45 k-points, bands at 12 k-points): 93 s on 4 vCPUs (Intel Xeon).", "Its runs, timed or not, include those on the perfect crystal, and any on an element, but not those behind its hull of competing phases."]}}